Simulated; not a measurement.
{"material": "amorphous In₃₃Zn₂₉Ga₂₅Sn₁₃ oxide", "family": "amorphous oxide semiconductors", "design": {"base": "In", "second": "Zn", "second_percent": 29, "third": "Ga", "third_percent": 25, "fourth": "Sn", "fourth_percent": 13}, "nominal_atomic_percent": {"Ga": 10.33, "In": 13.64, "O": 58.68, "Sn": 5.37, "Zn": 11.98}, "method": "One cell of this glass, which learned potentials quenched from the melt and DFT then relaxed. One cell's values scatter about the glass's. Springs kept the hot anions from pairing. So fast a quench leaves more disorder than a real glass has, and the composition may really crystallise or unmix. VASP then calculated the cells in r²SCAN+rVV10 at one k-point, without spin. A cell counts as relaxed if no force is over 0.15 eV/Å. A learned potential proposes how the ions follow a strain or a field, and directions in which it slides are pinned. That can leave one cell's modulus a fifth too high. The moduli are Voigt's averages, an upper bound. Neighbours are counted within 1.32 times the cation's usual distance to its three nearest anions, and their means are over the cations. The mean bond length averages each kind of bond's median. The formation energy is from the elements' crystals and molecules, whose runs had their own cutoff and k-meshes, with no correction. The electrons' responses are plain r²SCAN's. ε∞ is from our DFT code, by perturbation theory on a 3×3×3 mesh, with the cells as VASP had relaxed them. The ions' part of κ is VASP's, with Born charges from a finite field at one k-point. The spectrum is VASP's, of independent electrons on a 3×3×3 mesh, with the empty bands raised by HSE06's shift. Tauc's line is fitted where α is 30,000 to 200,000 per cm, and no gap is given where it ends well below the cells' lowest transitions. The index is at 633 nm, from our DFT code's ε∞, with that spectrum's dispersion.", "check_against_measurements": {"summary": "Against measurements on dense films and bulk glasses of oxides and oxynitrides, this method's mean error, and its root-mean-square error in a change, were: density 1% low and 5% (45 cases); Young's modulus 18% low and 21% (29 cases); index 1% high and 3% (34 cases); dielectric constant κ 3% low and 37% (76 cases); Tauc gap 13% low and 23% (31 cases, and 1 with no value). Over amorphous materials of all sorts, they were 1% high and 2% for 50 bond lengths, and 1% high and 13% for 53 coordination numbers. No formation energy or thermal conductivity was compared. Those cases had ε∞ from VASP's finite field at one k-point, so the index and κ with our DFT code's ε∞ haven't been compared with measurements.", "properties": {"density": {"bar": "met", "least_change_taken_as_resolved": "12%"}, "Young's modulus": {"bar": "missed, with an error in a change of 21% (23% among films), against a bar of 11% and 64% for predicting no change", "least_change_taken_as_resolved": "26%"}, "refractive index": {"bar": "missed, with an error in a change of 4.1% among films, against a bar of 3.5% and 19% for predicting no change", "least_change_taken_as_resolved": "7%"}, "dielectric constant κ": {"bar": "missed, with an error in a change of 37% (45% among films), against a bar of 15% and 90% for predicting no change", "least_change_taken_as_resolved": "57%"}, "mean bond length": {"bar": "missed, with an error in a change of 2.7% among films, against a bar of 2% and 22% for predicting no change", "least_change_taken_as_resolved": "4%"}, "mean coordination number": {"bar": "missed, with an error in a change of 13% (15% among films), against a bar of 10% and 69% for predicting no change", "least_change_taken_as_resolved": "17%"}}}, "atoms_in_the_cell": {"Ga": 11, "In": 13, "O": 60, "Sn": 6, "Zn": 12}, "density_g_per_cm3": 5.961, "youngs_modulus_gpa": 86.951, "mean_coordination": 4.881, "mean_bond_length_angstrom": 2.025, "formation_energy_ev_per_atom": -1.753, "static_dielectric_constant": 14.5, "refractive_index": 2.074, "bulk_modulus_gpa": 80.388, "shear_modulus_gpa": 32.943, "electronic_dielectric_constant": 4.087, "hse06_gap_between_levels_at_gamma_ev": 2.343, "failures": [], "structure_from_the_learned_potential": {"cubic_cell_side_angstrom": 11.014, "positions_angstrom": {"Ga": [[6.149, 3.531, 2.28], [7.672, 6.426, 2.177], [9.634, 3.142, 7.04], [8.601, 6.481, 8.637], [0.38, 9.017, 3.661], [2.376, 1.349, 10.107], [7.077, 7.23, 5.668], [4.416, 6.064, 1.829], [6.04, 8.684, 9.01], [0.477, 3.834, 9.122], [10.827, 0.614, 8.283]], "In": [[0.872, 3.565, 4.701], [3.466, 3.571, 7.734], [3.093, 6.606, 9.88], [8.784, 4.0, 0.1], [3.182, 8.025, 5.696], [9.012, 8.676, 10.805], [9.748, 9.11, 6.913], [2.408, 8.605, 1.706], [4.855, 0.538, 8.587], [2.761, 0.899, 5.716], [5.714, 9.955, 5.666], [5.807, 9.443, 1.515], [10.452, 0.665, 5.132]], "O": [[6.131, 10.083, 7.764], [3.619, 6.028, 6.474], [4.914, 4.369, 9.057], [9.992, 2.046, 1.43], [10.097, 2.729, 5.287], [0.902, 0.98, 6.765], [9.97, 8.117, 3.025], [1.169, 4.247, 2.836], [1.711, 8.009, 7.239], [6.156, 5.421, 1.757], [10.171, 2.365, 8.644], [9.149, 10.947, 3.563], [7.588, 7.028, 3.913], [2.717, 3.461, 5.678], [0.901, 10.107, 2.145], [7.067, 3.038, 0.685], [7.774, 8.155, 9.172], [2.33, 8.468, 10.461], [6.6, 0.896, 5.743], [1.769, 5.483, 8.697], [9.275, 10.505, 0.526], [6.658, 0.389, 1.501], [3.643, 10.036, 5.918], [4.018, 1.664, 7.161], [4.435, 2.868, 1.805], [6.403, 9.771, 3.599], [0.913, 5.705, 5.203], [8.136, 4.787, 9.3], [1.6, 1.433, 3.956], [10.718, 9.748, 8.636], [3.532, 5.868, 3.44], [4.751, 7.405, 8.865], [2.048, 8.205, 3.855], [3.554, 5.305, 0.392], [8.015, 8.908, 5.684], [4.397, 7.876, 1.509], [11.01, 9.677, 5.305], [7.628, 8.232, 1.506], [5.763, 4.212, 4.052], [7.245, 2.356, 3.415], [9.878, 7.063, 7.325], [7.822, 3.163, 6.888], [2.915, 10.781, 9.114], [10.772, 4.518, 7.52], [5.573, 9.823, 10.408], [9.859, 6.955, 10.153], [5.306, 3.987, 6.486], [5.352, 7.887, 5.632], [0.633, 0.646, 10.065], [4.254, 1.682, 10.365], [4.336, 1.145, 4.059], [10.893, 4.26, 10.821], [6.696, 1.64, 9.008], [1.794, 1.694, 1.005], [1.215, 6.909, 1.57], [9.071, 5.46, 1.561], [3.679, 10.527, 1.579], [9.309, 0.268, 7.014], [7.195, 6.273, 7.2], [2.075, 2.919, 9.181]], "Sn": [[0.724, 6.267, 7.098], [3.158, 1.351, 2.473], [6.587, 2.853, 5.349], [10.993, 0.374, 0.906], [4.081, 4.786, 4.987], [8.331, 9.043, 3.596]], "Zn": [[6.721, 3.63, 8.569], [0.55, 3.318, 1.388], [5.309, 5.958, 7.67], [1.574, 9.271, 8.758], [4.303, 3.607, 10.867], [10.739, 6.23, 0.694], [6.307, 1.384, 10.929], [7.558, 0.738, 7.518], [8.41, 1.142, 2.174], [6.081, 0.715, 3.386], [3.663, 9.897, 10.668], [1.478, 6.143, 3.315]]}}, "structure_relaxed_by_dft": {"cubic_cell_side_angstrom": 10.952, "positions_angstrom": {"Ga": [[6.102, 3.498, 2.246], [7.664, 6.374, 2.114], [9.523, 3.135, 7.028], [8.577, 6.401, 8.589], [0.374, 8.967, 3.672], [2.36, 1.334, 10.044], [7.058, 7.105, 5.632], [4.401, 6.041, 1.812], [6.033, 8.631, 8.965], [0.495, 3.86, 9.062], [10.729, 0.626, 8.271]], "In": [[0.783, 3.581, 4.724], [3.448, 3.587, 7.703], [3.048, 6.604, 9.888], [8.808, 3.837, 0.123], [3.149, 8.009, 5.675], [9.226, 8.796, 10.428], [9.648, 9.024, 6.876], [2.4, 8.594, 1.708], [4.834, 0.534, 8.509], [2.761, 0.91, 5.711], [5.737, 9.823, 5.644], [5.825, 9.368, 1.484], [10.443, 0.651, 5.091]], "O": [[6.123, 10.024, 7.711], [3.413, 6.0, 6.467], [4.906, 4.348, 9.033], [9.902, 2.123, 1.413], [9.979, 2.683, 5.267], [0.916, 0.947, 6.791], [9.947, 7.967, 3.094], [1.336, 4.161, 2.876], [1.652, 8.032, 7.197], [6.129, 5.38, 1.721], [10.063, 2.375, 8.653], [9.131, 10.838, 3.52], [7.547, 6.906, 3.883], [2.648, 3.428, 5.656], [0.844, 10.047, 2.126], [6.995, 3.012, 0.635], [7.789, 8.134, 9.039], [2.281, 8.474, 10.415], [6.56, 0.878, 5.674], [1.731, 5.488, 8.693], [9.206, 10.504, 0.497], [6.618, 0.381, 1.538], [3.669, 9.994, 5.904], [4.093, 1.719, 7.076], [4.375, 2.846, 1.777], [6.341, 9.673, 3.584], [0.858, 5.718, 5.115], [8.193, 4.694, 9.263], [1.528, 1.36, 3.964], [10.531, 9.639, 8.698], [3.524, 5.964, 3.436], [4.713, 7.371, 8.838], [2.072, 8.229, 3.834], [3.504, 5.256, 0.406], [7.943, 8.824, 5.631], [4.38, 7.844, 1.415], [0.002, 9.605, 5.331], [7.639, 8.197, 1.519], [5.598, 4.139, 4.002], [7.206, 2.377, 3.412], [9.839, 6.978, 7.247], [7.71, 3.152, 6.852], [2.89, 10.722, 9.006], [10.808, 4.43, 7.375], [5.562, 9.804, 10.341], [9.863, 6.915, 10.049], [5.233, 4.098, 6.44], [5.307, 7.739, 5.665], [0.624, 0.601, 10.017], [4.233, 1.64, 10.3], [4.292, 1.207, 4.068], [10.886, 4.258, 10.771], [6.678, 1.606, 8.967], [1.758, 1.697, 1.005], [1.241, 6.872, 1.522], [9.05, 5.357, 1.548], [3.641, 10.486, 1.586], [9.273, 0.247, 6.979], [7.173, 6.184, 7.193], [2.065, 2.895, 9.111]], "Sn": [[0.769, 6.24, 7.033], [3.114, 1.356, 2.48], [6.451, 2.842, 5.33], [10.912, 0.434, 0.939], [3.961, 4.802, 4.951], [8.283, 8.934, 3.52]], "Zn": [[6.705, 3.607, 8.603], [0.642, 3.385, 1.376], [5.252, 5.944, 7.613], [1.533, 9.257, 8.712], [4.301, 3.576, 10.807], [10.649, 6.217, 0.707], [6.279, 1.316, 10.871], [7.524, 0.738, 7.458], [8.351, 1.156, 2.216], [6.032, 0.694, 3.414], [3.651, 9.869, 10.597], [1.454, 6.12, 3.263]]}}, "run_times": ["r²SCAN response to a field in our DFT code, 4 runs (99 to 102 atoms): 27 to 33 s each on one H100."]}